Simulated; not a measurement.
{"formula": "BaAuZn", "space_group": "P-6m2", "property": "electric field gradients and quadrupole couplings", "method": {"name": "r²SCAN", "program": "dft", "known_error": "These runs use's own PAW data, which differ from the ground state's."}, "notes": ["The gradients are for atoms at rest. Vzz is the tensor's principal value of largest size. A coupling is the size of eQVzz/h, for the isotope's tabulated quadrupole moment Q (Stone, IAEA, INDC(NDS)-0833, 2021).", "Spin–orbit coupling is left out, which can move the gradients at and beside Au. In our tests it moved some heavy elements' by next to nothing, and Bi's in Bi₂Se₃ by over half."], "caution": "Some of these results are doubtful; see the notes after them.", "structure": {"cell": {"a": 4.619, "c": 4.535}, "sites": [["Ba", "1a", 0, 0, 0], ["Au", "1d", "1/3", "2/3", 0.5], ["Zn", "1f", "2/3", "1/3", 0.5]], "relaxed_in": "r²SCAN", "starting_structure": "a calculated one from the Alexandria database"}, "values": {"sites": {"Ba": {"Vzz_1e21_V_per_m2": -6.35, "asymmetry": 0.0, "isotope": "137Ba", "quadrupole_coupling_size_MHz": 36.2, "highest_NQR_line_MHz": 18.1}, "Au": {"Vzz_1e21_V_per_m2": 27.3, "asymmetry": 0.0, "Vzz_axis": "along c", "isotope": "197Au", "quadrupole_coupling_size_MHz": 361, "highest_NQR_line_MHz": 181}, "Zn": {"Vzz_1e21_V_per_m2": 7.56, "asymmetry": 0.0, "isotope": "67Zn", "quadrupole_coupling_size_MHz": 22.3, "highest_NQR_line_MHz": 6.69}}}, "ground_state": {"method": "r²SCAN", "program": "dft", "energy_above_hull_meV_per_atom": 1, "magnetic_order": "none"}, "notes_on_the_results": {"notes": ["By Löwdin's projections in the DFT code, Au's d orbitals hold 9.74 electrons, and dxy + dx²−y² − (dxz + dyz)/2 − dz² is −0.01, with z along the axis of Vzz. These counts move charge from anions to cations, so they compare only between sites with like neighbours, and to about 0.03 electron. A positive imbalance makes Vzz more positive, but uneven p orbitals, which aren't counted, often outweigh it.", "The gradient at Au is less sure than the known error says. Those of linear gold(I) were 11 to 38% too small, and those of square-planar gold(III) up to 1.9 mm/s off, most of all where the measured one is near zero.", "At Ba and Zn, a coarser mesh of k-points may change the gradient by up to a quarter, or by 0.04 × 10²¹ V/m² where it is small."]}, "run_times": {"this_property": ["r²SCAN single point with electric field gradients (3 atoms, 14,400 k-points): 99 s on 4 vCPUs (Intel Xeon).", "r²SCAN single point with electric field gradients on a coarser k-mesh as a check (3 atoms, 5,400 k-points): 30 s on 4 vCPUs (Intel Xeon).", "r²SCAN single point (3 atoms, 15×15×15 k-mesh): 39 s on 4 vCPUs (Intel Xeon).", "Together these used 11 vCPU-minutes."]}}